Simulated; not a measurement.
{"material": "amorphous Al₁O₀.₃₃N₀.₇₈ on monolayer WSe₂", "family": "amorphous insulators on monolayer channels", "design": {"channel": "WSe2", "host": "Al", "guest": "Al", "share": 0.3, "nitrogen": 0.7}, "what": "one periodic stack of amorphous Al₁O₀.₃₃N₀.₇₈ and monolayer WSe₂, with two interfaces", "formula": "Al78W12H8N62O28Se24", "method": "A stack is periodic, with one perfect trigonal prismatic sheet of 12 formula units between the two faces of a film of the insulator. The film was melted and quenched alone by the learned potential PET-MAD, with every mass set to 25 u, and four hydrogens on each face, which extra anions balance (two H₂O in an oxide). Restraints kept it within 21 Å, the anions apart, and each hydrogen on an anion near its face. That potential, with D3's dispersion, laid the sheet on the film and set the stack's height. Then r²SCAN+rVV10 relaxed its atoms for up to about eight steps at Γ, and r²SCAN at one other k-point lined up the sheet and the film's middle by the potentials at their atoms. The insulator's edges are medians over 6 cells of the glass alone, which PET-MAD quenched and r²SCAN relaxed. They are from PBE0 with 1/ε∞ of exact exchange, in one snapshot of PET-MAD's zero-point and 300 K vibrations. The sheet is cut from the 2H crystal, as r²SCAN+rVV10 relaxes that. Its edges are the free sheet's in HSE06, each moved as spin–orbit coupling moves r²SCAN's. The code is our DFT code, but for the crystal, the spin–orbit shifts and the glass's ε∞, which are VASP's.", "check_against_measurements": {"summary": "This method failed its check, against 20 barriers for holes by photoemission on MoS₂ and WS₂ of one or more layers. A change of insulator was 1.31 eV off (root mean square), where 0.5 was allowed and predicting no change gives 1.28. The values were 1.0 eV off, and the worst, one each of TiO₂ and ZnO, 2.5 eV. Three changes of channel on silica were 0.95 eV off, against 0.57. Six conduction edges by internal photoemission were from 0.4 eV too low to 1.4 eV too high. These figures are from before hydrogen was tethered to the anions in the melt. The channel's gap, which the barrier for electrons subtracts, is unchecked, as are the density, the permittivity and the bonds.", "properties": {}}, "caveats": ["The barriers rest on the dipoles of the film's faces, which the potential and the assumed amount of hydrogen set, and the standard errors leave that out. The potential feels no long-range field, and nothing keeps a film unpolarised. So a stack's barriers are for the film's middle, between faces whose own can differ by 2 eV. An insulator that is grown on a sheet may meet it quite differently, and its screening of the sheet's gap isn't included.", "A stack has a gap if r²SCAN gives it over 0.3 eV at its one k-point. The others are averaged in, and the mean is unsound if they are the majority.", "By our own rule, a cell is partly crystallised if its cations' strongest Bragg peak is over half a perfect crystal's. Glassy ones have 0.15 to 0.4 of it, and some lie between.", "The hybrid's gaps of these glasses can miss those of real films by about 2 eV either way. Silica's is 9.9 eV against a measured 8.9 (Afanas'ev and Stesmans, 2000).", "The quick quench leaves defects in some films, such as molecules of water, or silicon with under four anions."], "this_stack": {"electron_barrier_ev": 0.782, "hole_barrier_ev": 1.821, "r2scan_gap_at_one_k_point_ev": 1.913}, "mean_of_all_stacks": {"electron_barrier_ev": 0.983, "hole_barrier_ev": 1.617, "percent_with_a_gap": 100.0}, "partly_crystallised": false, "strongest_bragg_peak_of_the_cations": 0.229, "closest_pair_across_without_hydrogen": {"atoms": "Se–N", "angstrom": 3.0}, "hydrogens_on_no_anion": 0, "oxygens_with_two_or_more_hydrogens": 0, "quench_ps": 14.4, "structure_from_learned_potential": {"lattice_angstrom": [[11.424, 0.0, 0.0], [-5.712, 9.894, 0.0], [0.0, 0.0, 26.848]], "sites_fractional": [["W", 0.2008, 0.6651, 0.0609], ["Se", 0.8675, 0.332, 0.9996], ["Se", 0.8671, 0.3322, 0.1233], ["W", 0.369, 0.9985, 0.0599], ["Se", 0.0337, 0.6645, 0.9989], ["Se", 0.0341, 0.6657, 0.1231], ["W", 0.2036, 0.1655, 0.0617], ["Se", 0.8668, 0.8322, 0.9991], ["Se", 0.868, 0.8315, 0.1234], ["W", 0.3672, 0.4985, 0.0613], ["Se", 0.0369, 0.1658, 0.0017], ["Se", 0.0343, 0.1662, 0.1227], ["W", 0.5326, 0.8308, 0.0615], ["Se", 0.2009, 0.4985, 0.9989], ["Se", 0.2014, 0.4998, 0.1236], ["W", 0.534, 0.3321, 0.0612], ["Se", 0.2009, 0.9986, 0.9987], ["Se", 0.2033, 0.9959, 0.1215], ["W", 0.7004, 0.6652, 0.0613], ["Se", 0.3675, 0.332, 0.9988], ["Se", 0.3681, 0.3322, 0.1238], ["W", 0.8666, 0.9971, 0.062], ["Se", 0.5335, 0.6649, 0.9992], ["Se", 0.5339, 0.6651, 0.1235], ["W", 0.7003, 0.1653, 0.0613], ["Se", 0.3676, 0.8308, 0.9984], ["Se", 0.3665, 0.8323, 0.1231], ["W", 0.8673, 0.499, 0.0614], ["Se", 0.5359, 0.1667, 0.9986], ["Se", 0.5331, 0.1645, 0.1226], ["W", 0.0333, 0.8311, 0.0608], ["Se", 0.7009, 0.4987, 0.9993], ["Se", 0.7005, 0.4989, 0.1236], ["W", 0.0352, 0.3344, 0.0616], ["Se", 0.6997, 0.9974, 0.0002], ["Se", 0.6998, 0.9982, 0.1235], ["N", 0.7398, 0.6507, 0.8172], ["O", 0.7993, 0.2814, 0.2619], ["Al", 0.6411, 0.9914, 0.4881], ["N", 0.0286, 0.4392, 0.5171], ["Al", 0.1936, 0.8447, 0.3272], ["N", 0.4466, 0.9577, 0.6323], ["N", 0.8206, 0.0519, 0.4829], ["Al", 0.8769, 0.6342, 0.3172], ["Al", 0.7035, 0.5372, 0.5762], ["N", 0.1414, 0.92, 0.5702], ["O", 0.0905, 0.2585, 0.4712], ["Al", 0.4681, 0.8443, 0.5763], ["Al", 0.1035, 0.0349, 0.6073], ["N", 0.3476, 0.2131, 0.353], ["N", 0.2277, 0.4623, 0.7777], ["Al", 0.8368, 0.8205, 0.6494], ["N", 0.6103, 0.2417, 0.3508], ["Al", 0.0735, 0.8093, 0.6879], ["Al", 0.5479, 0.7705, 0.7125], ["Al", 0.7716, 0.0534, 0.6653], ["Al", 0.5619, 0.3248, 0.5314], ["N", 0.6285, 0.302, 0.8094], ["Al", 0.2694, 0.3113, 0.3209], ["O", 0.0132, 0.6502, 0.5371], ["N", 0.9554, 0.836, 0.4717], ["O", 0.9184, 0.457, 0.6208], ["N", 0.8117, 0.2847, 0.4399], ["Al", 0.6138, 0.3184, 0.7407], ["N", 0.2431, 0.3334, 0.5569], ["N", 0.2863, 0.9789, 0.283], ["N", 0.5371, 0.27, 0.2568], ["Al", 0.2441, 0.862, 0.7838], ["Al", 0.9774, 0.8927, 0.3635], ["Al", 0.7063, 0.9308, 0.3181], ["O", 0.3715, 0.1424, 0.8684], ["Al", 0.9402, 0.4052, 0.3873], ["N", 0.4167, 0.4071, 0.8242], ["Al", 0.7716, 0.3583, 0.6585], ["Al", 0.5204, 0.3167, 0.3823], ["N", 0.7824, 0.9399, 0.618], ["N", 0.6965, 0.5286, 0.2944], ["Al", 0.1436, 0.5344, 0.8269], ["Al", 0.2395, 0.3083, 0.7781], ["Al", 0.8416, 0.0432, 0.5573], ["N", 0.3244, 0.8481, 0.549], ["O", 0.8997, 0.0987, 0.7125], ["O", 0.5798, 0.4542, 0.7393], ["N", 0.5451, 0.4749, 0.5361], ["Al", 0.939, 0.9971, 0.4634], ["O", 0.6108, 0.1039, 0.8837], ["N", 0.4786, 0.0134, 0.4494], ["O", 0.8303, 0.0501, 0.2757], ["O", 0.3937, 0.43, 0.282], ["Al", 0.01, 0.2447, 0.8519], ["Al", 0.8269, 0.6864, 0.4377], ["N", 0.1007, 0.8824, 0.8138], ["N", 0.3485, 0.6629, 0.856], ["Al", 0.4225, 0.1305, 0.4631], ["O", 0.8985, 0.9256, 0.7828], ["Al", 0.2062, 0.0955, 0.3955], ["Al", 0.4774, 0.827, 0.821], ["N", 0.8385, 0.7173, 0.3704], ["Al", 0.095, 0.3657, 0.5649], ["Al", 0.7845, 0.0339, 0.7683], ["Al", 0.5709, 0.5154, 0.679], ["O", 0.0738, 0.5187, 0.7086], ["Al", 0.3901, 0.5553, 0.8141], ["O", 0.4059, 0.7118, 0.3919], ["O", 0.0697, 0.4471, 0.2686], ["Al", 0.9084, 0.7584, 0.7873], ["O", 0.6559, 0.6605, 0.4532], ["N", 0.0151, 0.9282, 0.6655], ["N", 0.3778, 0.5041, 0.4674], ["Al", 0.5582, 0.0623, 0.6875], ["Al", 0.5091, 0.1337, 0.8445], ["Al", 0.2046, 0.4123, 0.4375], ["Al", 0.3626, 0.8487, 0.4842], ["Al", 0.5086, 0.8948, 0.4051], ["Al", 0.6471, 0.7549, 0.6011], ["N", 0.2975, 0.1404, 0.6329], ["Al", 0.9228, 0.251, 0.488], ["O", 0.094, 0.1831, 0.638], ["Al", 0.9486, 0.5397, 0.7426], ["O", 0.414, 0.9483, 0.8119], ["Al", 0.9635, 0.8448, 0.5417], ["Al", 0.3305, 0.0096, 0.5847], ["Al", 0.232, 0.6652, 0.3979], ["Al", 0.6039, 0.1053, 0.5907], ["Al", 0.4966, 0.6755, 0.4433], ["Al", 0.3015, 0.0926, 0.7034], ["N", 0.4924, 0.1807, 0.7008], ["N", 0.9484, 0.6947, 0.7314], ["Al", 0.1325, 0.88, 0.4494], ["Al", 0.1659, 0.1821, 0.5116], ["N", 0.6322, 0.9924, 0.5546], ["Al", 0.5324, 0.4802, 0.4613], ["Al", 0.1504, 0.7666, 0.5731], ["Al", 0.4219, 0.1402, 0.3048], ["N", 0.6426, 0.9953, 0.3645], ["N", 0.0075, 0.0354, 0.5417], ["Al", 0.811, 0.326, 0.7945], ["Al", 0.6612, 0.628, 0.3442], ["N", 0.3636, 0.6955, 0.6872], ["N", 0.4639, 0.6741, 0.5808], ["N", 0.8895, 0.126, 0.9025], ["N", 0.1072, 0.4993, 0.4194], ["Al", 0.2688, 0.2942, 0.6242], ["Al", 0.4884, 0.2517, 0.6352], ["O", 0.6439, 0.7605, 0.3216], ["O", 0.9263, 0.2229, 0.5606], ["Al", 0.4002, 0.502, 0.5393], ["N", 0.1405, 0.7284, 0.64], ["Al", 0.9164, 0.4738, 0.5553], ["Al", 0.0815, 0.0337, 0.7968], ["O", 0.2039, 0.3342, 0.3803], ["N", 0.5132, 0.7041, 0.777], ["O", 0.9662, 0.4879, 0.8041], ["Al", 0.9381, 0.259, 0.2887], ["N", 0.1971, 0.7551, 0.4521], ["Al", 0.357, 0.5763, 0.6373], ["N", 0.039, 0.731, 0.2812], ["Al", 0.6814, 0.7705, 0.8103], ["Al", 0.6039, 0.4704, 0.8071], ["N", 0.6488, 0.7064, 0.6716], ["Al", 0.1107, 0.9121, 0.2559], ["O", 0.2057, 0.6959, 0.3366], ["Al", 0.3106, 0.8243, 0.6707], ["Al", 0.0616, 0.5848, 0.2979], ["N", 0.7112, 0.1764, 0.6454], ["N", 0.1454, 0.9111, 0.3818], ["N", 0.6454, 0.4244, 0.6365], ["N", 0.1393, 0.191, 0.8352], ["N", 0.902, 0.2466, 0.3554], ["Al", 0.7526, 0.3903, 0.4668], ["Al", 0.0573, 0.5834, 0.4749], ["N", 0.5128, 0.8215, 0.4718], ["O", 0.0872, 0.4091, 0.8722], ["N", 0.7465, 0.4174, 0.5358], ["N", 0.7934, 0.3763, 0.7264], ["N", 0.2515, 0.9122, 0.7169], ["Al", 0.736, 0.077, 0.8628], ["Al", 0.536, 0.4282, 0.2647], ["N", 0.0146, 0.0509, 0.3985], ["N", 0.5517, 0.317, 0.4569], ["Al", 0.9923, 0.0582, 0.2644], ["Al", 0.7212, 0.3635, 0.3012], ["Al", 0.0308, 0.1991, 0.3652], ["O", 0.8769, 0.5579, 0.4483], ["O", 0.987, 0.9278, 0.3003], ["N", 0.67, 0.9189, 0.8287], ["N", 0.1878, 0.1455, 0.7402], ["N", 0.3935, 0.4433, 0.6562], ["N", 0.6364, 0.9651, 0.7166], ["Al", 0.0812, 0.5501, 0.6459], ["Al", 0.044, 0.0916, 0.695], ["Al", 0.3149, 0.2514, 0.8595], ["N", 0.0642, 0.0083, 0.2138], ["O", 0.555, 0.4867, 0.3871], ["Al", 0.7205, 0.1743, 0.3803], ["N", 0.4911, 0.1695, 0.5669], ["N", 0.8494, 0.1896, 0.8096], ["N", 0.8023, 0.7257, 0.5838], ["O", 0.1776, 0.4905, 0.6148], ["N", 0.2457, 0.0941, 0.466], ["O", 0.2109, 0.6906, 0.7822], ["N", 0.0885, 0.2219, 0.2964], ["Al", 0.2377, 0.591, 0.7358], ["N", 0.9003, 0.4869, 0.3336], ["H", 0.1334, 0.0785, 0.1908], ["H", 0.5259, 0.2297, 0.2221], ["H", 0.7326, 0.2064, 0.2427], ["H", 0.1539, 0.4507, 0.2608], ["H", 0.1093, 0.8842, 0.8518], ["H", 0.8956, 0.1844, 0.932], ["H", 0.3472, 0.6566, 0.8938], ["H", 0.9039, 0.0516, 0.9162]]}, "structure_after_r2scan": {"lattice_angstrom": [[11.424, 0.0, 0.0], [-5.712, 9.894, 0.0], [0.0, 0.0, 26.848]], "sites_fractional": [["W", 0.2238, 0.6648, 0.0628], ["Se", 0.8895, 0.3323, 0.0005], ["Se", 0.8908, 0.3318, 0.125], ["W", 0.3914, 0.9976, 0.0623], ["Se", 0.0568, 0.6649, 0.0007], ["Se", 0.0568, 0.6647, 0.1252], ["W", 0.2249, 0.1643, 0.0635], ["Se", 0.8902, 0.8317, 0.0005], ["Se", 0.8902, 0.8312, 0.1256], ["W", 0.3896, 0.4976, 0.063], ["Se", 0.0597, 0.1647, 0.0018], ["Se", 0.0564, 0.1672, 0.1243], ["W", 0.5554, 0.8298, 0.0635], ["Se", 0.2245, 0.499, 0.0001], ["Se", 0.2232, 0.4982, 0.1251], ["W", 0.5571, 0.3312, 0.0629], ["Se", 0.2238, 0.9978, 0.0005], ["Se", 0.2257, 0.9963, 0.1245], ["W", 0.7238, 0.6649, 0.0628], ["Se", 0.39, 0.3309, 0.0007], ["Se", 0.3909, 0.3317, 0.1256], ["W", 0.8899, 0.9971, 0.0634], ["Se", 0.5563, 0.6642, 0.0008], ["Se", 0.5568, 0.6635, 0.1255], ["W", 0.7235, 0.1649, 0.0629], ["Se", 0.3907, 0.8307, 0.0003], ["Se", 0.3895, 0.8311, 0.1254], ["W", 0.8899, 0.4983, 0.0629], ["Se", 0.5576, 0.1654, 0.0003], ["Se", 0.5569, 0.1641, 0.125], ["W", 0.0564, 0.8314, 0.063], ["Se", 0.7232, 0.4981, 0.0006], ["Se", 0.7235, 0.4983, 0.1253], ["W", 0.0575, 0.3333, 0.0623], ["Se", 0.7207, 0.9953, 0.0019], ["Se", 0.7232, 0.9978, 0.1255], ["N", 0.737, 0.6488, 0.8185], ["O", 0.7946, 0.2828, 0.2602], ["Al", 0.6365, 0.9911, 0.4878], ["N", 0.0223, 0.4392, 0.516], ["Al", 0.1889, 0.8443, 0.3267], ["N", 0.4408, 0.9578, 0.6317], ["N", 0.8159, 0.0523, 0.4824], ["Al", 0.8708, 0.6339, 0.3165], ["Al", 0.6979, 0.5366, 0.576], ["N", 0.1363, 0.9208, 0.5707], ["O", 0.0849, 0.2581, 0.471], ["Al", 0.4627, 0.8462, 0.5759], ["Al", 0.0973, 0.0346, 0.6078], ["N", 0.3426, 0.2133, 0.3524], ["N", 0.2258, 0.4628, 0.7775], ["Al", 0.8306, 0.8201, 0.6494], ["N", 0.6041, 0.2408, 0.3495], ["Al", 0.0685, 0.808, 0.6883], ["Al", 0.5437, 0.7708, 0.7127], ["Al", 0.7657, 0.0535, 0.6657], ["Al", 0.5561, 0.3234, 0.5307], ["N", 0.6239, 0.3024, 0.81], ["Al", 0.2639, 0.3117, 0.3201], ["O", 0.009, 0.6503, 0.5367], ["N", 0.9501, 0.8373, 0.4711], ["O", 0.9123, 0.4581, 0.6206], ["N", 0.8058, 0.284, 0.4385], ["Al", 0.6084, 0.3177, 0.7413], ["N", 0.237, 0.3321, 0.5571], ["N", 0.2817, 0.9796, 0.283], ["N", 0.5324, 0.2711, 0.256], ["Al", 0.2423, 0.8616, 0.7837], ["Al", 0.9716, 0.8928, 0.3621], ["Al", 0.7006, 0.9313, 0.3158], ["O", 0.3661, 0.1403, 0.8679], ["Al", 0.9348, 0.4048, 0.3861], ["N", 0.4113, 0.4053, 0.824], ["Al", 0.7657, 0.3594, 0.6587], ["Al", 0.5164, 0.3185, 0.381], ["N", 0.776, 0.9403, 0.6184], ["N", 0.6911, 0.5288, 0.2937], ["Al", 0.1444, 0.5362, 0.8274], ["Al", 0.2347, 0.3069, 0.7787], ["Al", 0.8358, 0.0442, 0.5573], ["N", 0.3192, 0.8495, 0.5479], ["O", 0.8906, 0.0939, 0.7145], ["O", 0.5754, 0.4541, 0.7398], ["N", 0.5399, 0.474, 0.5354], ["Al", 0.9336, 0.9977, 0.462], ["O", 0.6079, 0.1056, 0.8848], ["N", 0.4715, 0.0128, 0.4475], ["O", 0.8261, 0.0514, 0.2738], ["O", 0.3884, 0.4306, 0.2814], ["Al", 0.0069, 0.246, 0.8521], ["Al", 0.8209, 0.687, 0.437], ["N", 0.0988, 0.8792, 0.8145], ["N", 0.346, 0.6625, 0.8552], ["Al", 0.4157, 0.1304, 0.4598], ["O", 0.8917, 0.9127, 0.7852], ["Al", 0.1996, 0.096, 0.3944], ["Al", 0.4778, 0.827, 0.8212], ["N", 0.8327, 0.7176, 0.3697], ["Al", 0.0894, 0.3665, 0.5638], ["Al", 0.7696, 0.04, 0.7686], ["Al", 0.5656, 0.5156, 0.6796], ["O", 0.07, 0.5166, 0.7079], ["Al", 0.3907, 0.557, 0.813], ["O", 0.4005, 0.7098, 0.3914], ["O", 0.064, 0.4476, 0.2671], ["Al", 0.9066, 0.7517, 0.7889], ["O", 0.6494, 0.6605, 0.4525], ["N", 0.0086, 0.9267, 0.666], ["N", 0.3719, 0.5026, 0.4671], ["Al", 0.551, 0.0631, 0.6869], ["Al", 0.5052, 0.1326, 0.8449], ["Al", 0.1986, 0.4109, 0.4368], ["Al", 0.357, 0.8492, 0.4831], ["Al", 0.5035, 0.8939, 0.4045], ["Al", 0.6415, 0.7555, 0.601], ["N", 0.291, 0.1408, 0.6329], ["Al", 0.9171, 0.2513, 0.4872], ["O", 0.0868, 0.1821, 0.6395], ["Al", 0.9457, 0.5373, 0.7425], ["O", 0.4128, 0.948, 0.8117], ["Al", 0.9584, 0.8462, 0.5413], ["Al", 0.3254, 0.0102, 0.5848], ["Al", 0.2266, 0.6635, 0.3968], ["Al", 0.5997, 0.1071, 0.5908], ["Al", 0.4901, 0.6744, 0.4431], ["Al", 0.2952, 0.0921, 0.7033], ["N", 0.4864, 0.1818, 0.7006], ["N", 0.9451, 0.692, 0.7317], ["Al", 0.1267, 0.8798, 0.4484], ["Al", 0.1591, 0.1811, 0.5116], ["N", 0.6277, 0.9948, 0.5542], ["Al", 0.5279, 0.4799, 0.4608], ["Al", 0.1455, 0.7675, 0.5726], ["Al", 0.419, 0.1402, 0.3049], ["N", 0.6367, 0.9939, 0.3632], ["N", 0.0013, 0.0353, 0.5422], ["Al", 0.8057, 0.3293, 0.7961], ["Al", 0.6556, 0.6293, 0.3431], ["N", 0.3596, 0.6957, 0.6871], ["N", 0.4591, 0.6753, 0.5806], ["N", 0.8894, 0.1266, 0.9033], ["N", 0.101, 0.498, 0.4188], ["Al", 0.2605, 0.2937, 0.6251], ["Al", 0.4823, 0.2538, 0.6348], ["O", 0.6391, 0.7612, 0.319], ["O", 0.9209, 0.2239, 0.5602], ["Al", 0.395, 0.5008, 0.5389], ["N", 0.1362, 0.729, 0.6398], ["Al", 0.911, 0.4741, 0.555], ["Al", 0.0752, 0.0288, 0.798], ["O", 0.1978, 0.334, 0.3794], ["N", 0.5178, 0.7075, 0.7773], ["O", 0.9633, 0.4892, 0.8045], ["Al", 0.933, 0.2587, 0.2867], ["N", 0.1914, 0.7546, 0.4508], ["Al", 0.3525, 0.577, 0.6369], ["N", 0.0339, 0.7318, 0.2807], ["Al", 0.6937, 0.7808, 0.8088], ["Al", 0.5998, 0.4706, 0.8079], ["N", 0.6438, 0.7067, 0.6714], ["Al", 0.106, 0.9117, 0.2557], ["O", 0.199, 0.6944, 0.3359], ["Al", 0.306, 0.8242, 0.6704], ["Al", 0.0557, 0.585, 0.2967], ["N", 0.7061, 0.1768, 0.6459], ["N", 0.1394, 0.9117, 0.3808], ["N", 0.6404, 0.4263, 0.6367], ["N", 0.1342, 0.1892, 0.8354], ["N", 0.8962, 0.2469, 0.3536], ["Al", 0.7476, 0.3902, 0.4661], ["Al", 0.0517, 0.584, 0.4739], ["N", 0.5076, 0.8221, 0.471], ["O", 0.085, 0.41, 0.8724], ["N", 0.7409, 0.4165, 0.5352], ["N", 0.7882, 0.3752, 0.727], ["N", 0.2475, 0.912, 0.7167], ["Al", 0.7336, 0.0792, 0.8642], ["Al", 0.5303, 0.4285, 0.264], ["N", 0.0082, 0.051, 0.3971], ["N", 0.5458, 0.3165, 0.4561], ["Al", 0.9887, 0.0589, 0.263], ["Al", 0.7149, 0.3628, 0.2994], ["Al", 0.0244, 0.1993, 0.3637], ["O", 0.8705, 0.5583, 0.4479], ["O", 0.9805, 0.9275, 0.299], ["N", 0.6702, 0.9234, 0.8284], ["N", 0.1804, 0.142, 0.741], ["N", 0.3875, 0.4434, 0.6563], ["N", 0.6279, 0.9668, 0.7169], ["Al", 0.0759, 0.5501, 0.6454], ["Al", 0.0359, 0.0888, 0.6961], ["Al", 0.31, 0.2496, 0.8592], ["N", 0.0683, 0.0137, 0.2132], ["O", 0.5509, 0.4875, 0.3864], ["Al", 0.7144, 0.1732, 0.3787], ["N", 0.487, 0.1723, 0.5686], ["N", 0.8448, 0.1933, 0.8107], ["N", 0.7961, 0.7263, 0.5831], ["O", 0.1729, 0.4919, 0.6138], ["N", 0.2389, 0.0931, 0.465], ["O", 0.2089, 0.6905, 0.7817], ["N", 0.0838, 0.2223, 0.2953], ["Al", 0.2331, 0.5898, 0.7354], ["N", 0.8944, 0.487, 0.3325], ["H", 0.1475, 0.0894, 0.1951], ["H", 0.5179, 0.2294, 0.2215], ["H", 0.7327, 0.2136, 0.2377], ["H", 0.149, 0.4541, 0.2581], ["H", 0.1106, 0.8816, 0.8523], ["H", 0.8997, 0.1831, 0.9339], ["H", 0.3476, 0.6546, 0.8929], ["H", 0.9039, 0.0502, 0.9148]]}, "definitions": "The barrier for holes is the channel's valence edge less the insulator's, and that for electrons is the insulator's conduction edge less the channel's. By our own rule, the glass's valence edge passes over one filled level for every 20 anions, which in oxides usually puts it 0.2 to 0.7 eV under the highest, and with nitrogen can put it further. Its conduction edge passes over up to as many empty levels that are spread over fewer than ten atoms.", "run_times": ["r²SCAN and HSE06 on the channel in our DFT code, 2 runs (3 to 12 atoms): 24 to 45 s each on 16 vCPUs (AMD EPYC, Intel Xeon).", "melt, quench and vibrations of the glass with PET-MAD, 6 runs (135 atoms): 2,981 to 3,969 s each on 4 vCPUs (AMD EPYC).", "r²SCAN relaxation of the glass in our DFT code, 6 runs (135 atoms): 101 to 313 s each on 16 vCPUs (AMD EPYC, Intel Xeon).", "levels of the glass in our DFT code, once with HSE06 and twice with dielectric-dependent PBE0, 6 runs (135 atoms): 125 to 267 s each on 16 vCPUs (AMD EPYC).", "melt and quench of the film with PET-MAD, 16 runs (176 atoms): 951 to 3,625 s each on 4 vCPUs (AMD EPYC, Intel Xeon).", "relaxation of the sheet on the film with PET-MAD and D3, 16 runs (212 atoms): 195 to 1,194 s each on 4 vCPUs (AMD EPYC, Intel Xeon).", "r²SCAN+rVV10 relaxation of the stack in our DFT code, 16 runs (212 atoms): 58 to 149 s each on 16 vCPUs (AMD EPYC, Intel Xeon)."]}